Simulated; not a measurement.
{"film": "amorphous In–Ga–Zn oxide (In:Ga:Zn = 2:1:3)", "defect": "an oxygen vacancy", "method": "Plane-wave PAW DFT in VASP 6.6.1, with the potentials In_d, Ga_d_GW, Zn, O and H, at 450 eV, in a periodic amorphous cell of about 72 metal atoms, made self-consistent at the one k-point (¼, ¼, ¼). Each run begins with a rough one in PBEsol, which in a charged cell gives a BRMIX warning, as it starts from neutral atoms. Every run is a single point at a structure that r²SCAN relaxed in our DFT code, in a cell that a learned potential had quenched. A defect's structure is a minimum from a search about one site. It needn't be the lowest there, nor its charge the stable one. The cell has one defect for about 100 O, and a uniform background cancels any charge. Its O are matched to the perfect film's by the least movement, which also names any vacant site, and a distance from the defect is from the nearest of that site and its H. The O K edge is the absorption of X-rays by one O's 1s electron, in the dipole approximation, as the mean of three polarisations. The cell is made self-consistent, without spin, with a whole 1s electron or half of one taken from that O and from the cell, in the meta-GGA r²SCAN or LAK. With that density held, the empty levels are found at four special k-points. A line's energy is its level, plus the cost in total energy of the whole hole in the same functional, plus one constant for each method, which puts crystalline ZnO's highest peak at 537.6 eV, the median of seven published spectra, which span 1.1 eV. Lines are Gaussians, 1 eV wide at half height, and there are no vibrations or excitations of a second electron. Everything is for 528 to 548 eV. The edge is where the cross-section first reaches 0.25 Mb, the mean energy is weighted by it, and a peak is a maximum that stands out by 3% of the highest. An initial-state shift is the depth of r²SCAN's 1s level with no hole, less the mean in the perfect cell. For that, the levels of the half of the atoms that lie furthest from the defect are aligned with the perfect cell's. The O is the hydroxyl's, or at a vacancy the one within 4 Å whose level the vacancy changes most, up or down. It's compared with the O at the same site of the perfect film. A film's spectrum would be the mean over all its O. The initial-state shifts aren't corrected for the charged defect's periodic images or background. In, Ga and Zn count as bonded to O within 2.65, 2.35 and 2.5 Å, and to H within 2.45, 2.2 and 2.25, and H to O within 1.3.", "film's_making": "The film is modelled by 7 cubic, periodic and stoichiometric cells of 162 atoms, with no surface and no hydrogen of their own. A learned potential cooled each from a melt, at 10 K/ps from 1,900 to 700 K, at no pressure. 3 more of this film's cells were dropped for beginning to crystallise. r²SCAN relaxed the cells to zero pressure, though a cube keeps a shear stress of about 1 GPa, and aged them: it put a vacancy (neutral, and +2) or a proton at each O, or a hydride beside each metal atom, relaxed, undid that and relaxed again, and kept any form that was over 0.04 eV lower with no O–O or metal–metal bond. A wider search can still find lower ones. A sputtered or ALD film isn't made so, and its structure may differ.", "known_errors": "At three sites in r²SCAN with a whole hole, a 3×3×3 mesh in place of the four k-points changed the cross-section by 1% on average, and moved the edge and peaks by at most 0.1 eV, though a faint peak can come or go. No larger cell was tried, and no second code has repeated a spectrum.", "lab_check": "Six measured peaks of crystalline β-Ga₂O₃, In₂O₃ and Mg(OH)₂ were compared with our nearest ones. On the scale that we had fixed beforehand, from the highest peaks of ZnO and MgO, r²SCAN's with a whole hole were 1.0 eV off on average, or 30% of the peaks' spacing, which misses our bar of 15%. That matched different peaks of MgO, so after seeing the spectra we set the scale here on ZnO alone. On it the miss is 0.5 eV (15%) with a whole hole in either functional, which is no fresh test. Half a hole does as well on the oxides, but gives no separate first peak in the hydroxide. The heights weren't checked, and we found no measured spectrum of a film like these or of a defect.", "series": "O K edges: oxygen vacancies in amorphous In–Ga–Zn oxide (In:Ga:Zn = 2:1:3)", "cell": {"name": "cell 2, site 155", "atoms_with_no_defect": "In24 Ga12 Zn36 O90", "side_Å": 12.63, "film's_density_g/cm³": 6.06}, "charge": "+2", "metals_about_the_vacant_site_in_the_perfect_film": "InGaZn2", "atoms_within_4_Å_of_the_defect_or_described_below,_by_their_numbers_in_this_cell,_xyz_in_Å": "the vacant site: 0.00 0.00 0.00; Zn 36: -1.62 0.23 1.31; Zn 38: 0.86 1.86 0.53; O 87: 0.88 1.42 -1.34; In 3: 1.55 -1.64 0.68; O 100: -0.21 1.36 2.06; Ga 26: 1.24 -0.21 -2.24; O 85: -0.36 -2.57 0.20; O 126: -2.59 -0.52 -0.24; O 136: 2.58 0.68 0.96; O 149: 2.17 -1.41 -1.19; In 8: -1.76 -1.91 -1.48; O 128: 0.71 -1.47 2.52; O 105: -0.16 -1.47 -2.69; Zn 64: 0.56 0.20 3.49; O 81: -2.35 -1.28 2.36; Zn 55: -1.10 -2.79 2.05; O 144: -2.86 1.77 1.42; Zn 71: 3.50 1.46 -0.64; O 114: -2.73 1.66 -2.38", "O": "atom 100", "is": "the most changed O within 4 Å", "neighbours_(and_how_many_O_each_metal_has)": "Zn at 1.93 Å (4 O), Zn at 1.96 Å (4 O), Zn at 2.00 Å (4 O), In at 2.29 Å (5 O)", "from_the_defect_Å": 2.48, "in_the_perfect_film": "Zn at 1.95 Å (4 O), Zn at 2.02 Å (5 O), Zn at 2.11 Å (5 O), In at 2.19 Å (5 O)", "moved_from_there_Å": 0.78, "initial-state_shift_in_r²SCAN_eV": 0.48, "of_which_the_change_from_the_perfect_film_eV": 0.49, "absorption_in_the_perfect_film": {"cross-section_in_Mb_at_every_0.5_eV_from_528_eV": {"r²SCAN, whole hole": "0.00 0.00 0.00 0.00 0.00 0.01 0.04 0.11 0.28 0.48 0.63 0.78 0.99 1.24 1.24 1.01 0.81 0.70 0.66 0.62 0.59 0.57 0.54 0.52 0.52 0.54 0.51 0.52 0.50 0.44 0.39 0.36 0.36 0.34 0.33 0.34 0.39 0.45 0.46 0.40 0.34", "r²SCAN, half a hole": "0.00 0.00 0.00 0.00 0.01 0.04 0.09 0.20 0.34 0.44 0.54 0.70 0.99 1.26 1.31 1.16 0.97 0.90 0.86 0.82 0.79 0.72 0.64 0.62 0.67 0.65 0.66 0.68 0.64 0.54 0.48 0.46 0.43 0.40 0.39 0.42 0.49 0.52 0.48 0.42 0.37", "LAK, whole hole": "0.00 0.00 0.00 0.00 0.00 0.01 0.04 0.13 0.30 0.50 0.65 0.80 1.01 1.21 1.16 0.94 0.77 0.67 0.62 0.58 0.56 0.55 0.52 0.50 0.51 0.52 0.50 0.50 0.48 0.43 0.38 0.36 0.36 0.34 0.33 0.34 0.39 0.44 0.44 0.38 0.33"}, "peaks_in_eV_(and_Mb)": {"r²SCAN, whole hole": "534.7 (1.28), 546.8 (0.46)", "r²SCAN, half a hole": "534.8 (1.32), 541.5 (0.68), 546.4 (0.52)", "LAK, whole hole": "534.6 (1.23), 546.8 (0.45)"}, "edge_eV": {"r²SCAN, whole hole": 531.94, "r²SCAN, half a hole": 531.68, "LAK, whole hole": 531.88}, "mean_energy_eV": {"r²SCAN, whole hole": 538.58, "r²SCAN, half a hole": 538.76, "LAK, whole hole": 538.55}}, "absorption_with_the_defect": {"cross-section_in_Mb_at_every_0.5_eV_from_528_eV": {"r²SCAN, whole hole": "0.00 0.00 0.00 0.00 0.00 0.01 0.03 0.11 0.30 0.59 0.77 0.84 0.83 0.90 1.08 1.14 1.01 0.84 0.71 0.60 0.50 0.45 0.44 0.44 0.49 0.56 0.53 0.45 0.43 0.44 0.44 0.43 0.42 0.41 0.42 0.43 0.44 0.43 0.42 0.38 0.35", "r²SCAN, half a hole": "0.00 0.00 0.00 0.00 0.01 0.02 0.07 0.18 0.38 0.57 0.70 0.75 0.81 0.98 1.10 1.18 1.22 1.15 0.94 0.74 0.62 0.59 0.56 0.58 0.67 0.70 0.61 0.55 0.53 0.51 0.49 0.50 0.50 0.50 0.51 0.52 0.52 0.51 0.46 0.42 0.39", "LAK, whole hole": "0.00 0.00 0.00 0.00 0.00 0.01 0.05 0.14 0.36 0.63 0.77 0.81 0.79 0.89 1.08 1.09 0.93 0.77 0.65 0.55 0.47 0.44 0.43 0.43 0.48 0.55 0.52 0.44 0.41 0.42 0.43 0.41 0.41 0.40 0.41 0.43 0.43 0.43 0.41 0.37 0.35"}, "peaks_in_eV_(and_Mb)": {"r²SCAN, whole hole": "535.4 (1.14), 540.6 (0.56)", "r²SCAN, half a hole": "536.0 (1.22), 540.3 (0.70)", "LAK, whole hole": "535.2 (1.12), 540.6 (0.55)"}, "edge_eV": {"r²SCAN, whole hole": 531.91, "r²SCAN, half a hole": 531.7, "LAK, whole hole": 531.78}, "mean_energy_eV": {"r²SCAN, whole hole": 538.66, "r²SCAN, half a hole": 538.83, "LAK, whole hole": 538.6}}, "change_from_the_perfect_film_eV": {"edge": {"r²SCAN, whole hole": -0.03, "r²SCAN, half a hole": 0.02, "LAK, whole hole": -0.1}, "mean energy": {"r²SCAN, whole hole": 0.08, "r²SCAN, half a hole": 0.07, "LAK, whole hole": 0.05}}, "run_times": ["r²SCAN ground state, with core levels and field gradients, in VASP, 2 runs (161 to 162 atoms): 604 to 1,687 s each on 16 vCPUs (AMD EPYC, Intel Xeon).", "r²SCAN single point with a core hole, and its absorption at that density, in VASP, 2 runs (161 to 162 atoms): 1,695 to 1,752 s each on 16 vCPUs (Intel Xeon).", "r²SCAN single point with half a core hole, and its absorption at that density, in VASP, 2 runs (161 to 162 atoms): 1,593 to 1,887 s each on 16 vCPUs (AMD EPYC, Intel Xeon).", "LAK single point with a core hole, and its absorption at that density, in VASP, 2 runs (161 to 162 atoms): 1,244 to 1,338 s each on 16 vCPUs (AMD EPYC, Intel Xeon).", "LAK ground state, with core levels and field gradients, in VASP, 2 runs (161 to 162 atoms): 448 to 730 s each on 16 vCPUs (AMD EPYC)."]}